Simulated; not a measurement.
{"step": "CHCCHCHCHC* → CCHCHCHC* + CH*", "face": "Cu(111)", "about": "Part of a network of reactions for the thermal atomic layer deposition of Cu on itself. The slab was cut from the crystal at rev-vdW-DF2's lattice (a = 3.608 Å), and is 6.2 Å thick, with its lowest 50% of atoms held. In rev-vdW-DF2's tests of this slab with Cl, CO and an adatom, a finer k-mesh than the energies' moved an energy of adsorption by up to 0.02 eV (1.4%), a wider cell (where the site was the same) by 0.03 eV (2.2%), and more held layers by 0.04 eV (3.0%), where the percentages are of those energies' mean size.", "method": "Plane-wave PAW DFT in our DFT code. rev-vdW-DF2 made the structures and vibrations, from starts that learned potentials proposed, and r²SCAN+rVV10, optB88-vdW and RPBE are single points on those structures. optB88-vdW is close kin to rev-vdW-DF2, so their agreement shows little, and RPBE has no dispersion, so it binds large fragments too weakly. A star marks what is adsorbed. Each fragment is alone in its cell on a clean face, where a film that grows is crowded and rough. Energies are electronic, with no zero-point energy unless they say so. The slab is Cu64, with its lowest 32 atoms held, in a cell of 0.90 nm² by 25 Å, with a dipole correction. Its k-mesh is 2×2 shifted for structures and 4×4 shifted for energies, which are extrapolated from a Gaussian smearing of 0.2 eV. Each energy had a search for lower electronic states. rev-vdW-DF2's also tested for a magnet, and the other methods have spin only where it found one. Wavenumbers are with the slab held still, so by the reduced mass the stretch of a bond to one of its atoms is too low, by up to about half where that atom is much the lighter. Reactants and products are each at their lowest found, and apart, from runs that aren't among those timed here. Atoms count as bonded within 1.22 times the sum of their covalent radii plus 0.1 Å, and hollows of different stacking aren't told apart.", "search": "The learned potential PET-MAD began 18 scans and 40 guesses with the bonds half made, and refined the lowest, which it also tried at 24 other places. Another learned potential climbed from 32 copies of the lowest tops. DFT tried 3 of the lowest paths, and a lower one may exist. Moves between sites and conformers are taken to be faster than the step. One calculator jumped between all these structures, which is the likely cause of any warning on its trajectory's energy.", "known_errors": ["Against 15 barriers of small molecules on Ru, Rh, Ir and NiAl, derived from measurements (three are those of functionals that match molecular beams, one of them RPBE), the mean absolute error was 0.41 eV (46% of the mean size) in rev-vdW-DF2, 0.50 (55%) in r²SCAN+rVV10, 0.35 (39%) in optB88-vdW and 0.16 (18%) in RPBE. On average rev-vdW-DF2 put the 7 from the gas 0.56 eV (77%) too low, the 5 splittings on the surface 0.29 eV (31%) too low and the 3 recombinations 0.28 eV (22%) too high. In rev-vdW-DF2, 29 differences between them of over 0.2 eV (0.87 on average) were 58% off, and 86% had the right sign. So rev-vdW-DF2 missed our pass mark (0.2 eV and 25%, with differences under 50% off and 85% right in sign). RPBE met it. Trends between faces are barely tested. No measured case had a halogen, a precursor or a large ligand, or was on Mo or a silicide.", "A random 162 steps were searched again on PET-MAD alone, about three times as hard and from another seed. In rev-vdW-DF2 its top was over 0.1 eV lower (about 14% of a typical barrier) in 24, and that much higher in 11. Only 10 of the lower ones were converged saddles that lead to the products, and those were at most 0.5 eV lower.", "As a test of the program alone, VASP made r²SCAN+rVV10 single points on the same structures for 1099 steps of smaller fragments without spin. Its barriers differed from our DFT code's by a mean 0.004 eV (0.6% of their mean size), and by at most 0.03."], "outcome": "The top is a saddle that was converged on DFT's forces, with a negative curvature along its mode. DFT relaxations from its two sides gave the structures before and after it. Those could stop at 0.05 eV/Å, so either may be a shelf and no true minimum.", "top_above_the_reactants_eV": {"rev-vdW-DF2": 1.79, "r²SCAN+rVV10": 1.85, "optB88-vdW": 1.8, "RPBE": 1.86, "range": "0.07 eV, 4% of their mean size (0.06 eV without RPBE)"}, "reaction_energy_eV": {"rev-vdW-DF2": 1.26, "r²SCAN+rVV10": 1.26, "optB88-vdW": 1.25, "RPBE": 1.27, "range": "0.02 eV, 2% of their mean size (0.01 eV without RPBE)", "signs": "agree"}, "rates": {"about": "By transition-state theory, at kT/h over the highest in free energy of the top and the two sides, with no tunnelling, diffusion or count of equivalent paths. Where two fragments meet, a constant is per site, and is to be multiplied by both coverages. The adsorbate's atoms vibrate harmonically on a rigid slab, with imaginary modes and those under 50 cm⁻¹ raised to that, which understates the entropy of what is loosely bound.", "°C": [200, 300, 400], "forward": {"rev-vdW-DF2_zero_point_change_to_the_top_eV": -0.07, "rev-vdW-DF2_prefactor_over_the_top_at_300_°C_per_s": "6.7e+12", "log10_rate_constant_per_s": {"rev-vdW-DF2": [-5.5, -2.3, 0.0], "r²SCAN+rVV10": [-6.1, -2.8, -0.4], "optB88-vdW": [-5.6, -2.3, 0.0], "RPBE": [-6.2, -2.8, -0.5], "range": [0.7, 0.5, 0.5], "range_without_RPBE": [0.6, 0.5, 0.4]}}, "backward": {"rev-vdW-DF2_zero_point_change_to_the_top_eV": -0.01, "rev-vdW-DF2_prefactor_over_the_top_at_300_°C_per_s": "8.0e+12", "log10_rate_constant_per_s": {"rev-vdW-DF2": [7.4, 8.4, 9.1], "r²SCAN+rVV10": [6.7, 7.8, 8.6], "optB88-vdW": [7.2, 8.2, 9.0], "RPBE": [6.8, 7.9, 8.6], "range": [0.7, 0.6, 0.5], "range_without_RPBE": [0.7, 0.6, 0.5]}}}, "in_rev-vdW-DF2": {"apart": {"CHCCHCHCHC*": "C to 3 Cu (×3)", "CH*": "C to 3 Cu", "CCHCHCHC*": "C to 3 Cu (×2)"}, "along_the_path": {"before": {"eV_against_the_top_on_the_structures_mesh": -1.5, "parting_C8–C9_Å": 1.4, "bonded": "C to 3 Cu (×2); C to 2 Cu"}, "top": {"eV_against_the_top_on_the_structures_mesh": 0.0, "parting_C8–C9_Å": 2.19, "bonded": "C to 3 Cu (×3)"}, "after": {"eV_against_the_top_on_the_structures_mesh": -0.36, "parting_C8–C9_Å": 3.85, "bonded": "C to 3 Cu (×3)"}}, "at_the_top": {"bonds_to_the_slab_Å": {"C1–Cu(s)": [1.91, 1.94, 1.99], "C8–Cu(s)": [1.95, 2.01, 2.03], "C9–Cu(s)": [1.91, 1.91, 1.99]}, "own_bonds_Å": {"C1–C2": 1.38, "C2–C4": 1.4, "C4–C6": 1.4, "C6–C8": 1.39}, "bader_charge_e": -1.32, "bader_charges_e": {"C1": -0.5, "C2": -0.01, "C4": -0.0, "C6": 0.01, "C8": -0.45, "C9": -0.53}, "work_function_eV": {"clean": 5.02, "with_it": 4.38}, "d_band_centre_of_the_bonded_atoms_when_clean_eV": -2.44, "largest_move_of_a_slab_atom_Å": 0.21, "wavenumbers_cm-1": "231i 84 175 191 293 306 345 360 379 431 491 526 565 594 680 800 817 834 905 1011 1146 1176 1226 1331 1437 1465 3016 3021 3038 3082", "structure_Å": "C1 0.00 0.00 1.32; C2 -0.31 -0.06 2.67; H3 -0.04 -0.96 3.22; C4 -1.00 0.95 3.37; H5 -1.19 0.79 4.43; C6 -1.52 2.10 2.77; H7 -2.08 2.77 3.44; C8 -1.44 2.43 1.42; C9 -2.62 4.27 1.26; H10 -2.68 4.40 2.35; Cu(s) -1.36 -0.74 0.07; Cu(s) 1.25 -0.72 0.07; Cu(s) -0.11 1.56 0.18; Cu(s) -2.69 1.53 0.10; Cu(s) -1.17 3.82 0.09; Cu(s) -3.99 3.70 0.06; Cu(s) -2.59 5.91 0.11"}}, "run_times": ["a search for a fragment's poses with the learned potential PET-MAD (74 atoms): 496 s on 16 vCPUs (Intel Xeon).", "a search for a step's saddles with the learned potential PET-MAD (74 atoms): 1,613 s on 16 vCPUs (Intel Xeon).", "rev-vdW-DF2 search for a saddle and its ends in our DFT code, with the learned potential PET-MAD choosing the steps (74 atoms): 814 s on 16 vCPUs (AMD EPYC).", "rev-vdW-DF2 relaxation of a slab in our DFT code (64 atoms): 33 s on 16 vCPUs (AMD EPYC).", "rev-vdW-DF2 single point on a slab in our DFT code, with a search for lower electronic states, 3 runs (64 to 74 atoms): 22 to 1,109 s each on 16 vCPUs (AMD EPYC).", "r²SCAN+rVV10 single point on a slab in our DFT code, with a search for lower electronic states, 2 runs (64 to 74 atoms): 210 to 378 s each on 16 vCPUs (AMD EPYC, Intel Xeon).", "optB88-vdW single point on a slab in our DFT code, with a search for lower electronic states, 2 runs (64 to 74 atoms): 73 to 327 s each on 16 vCPUs (Intel Xeon).", "RPBE single point on a slab in our DFT code, with a search for lower electronic states, 2 runs (64 to 74 atoms): 50 to 129 s each on 16 vCPUs (AMD EPYC).", "searches for saddles and their ends with a learned potential, and not DFT (74 atoms): 7 s on one shared H100.", "rev-vdW-DF2 force constants of an adsorbate by finite differences in our DFT code, 2 runs (74 atoms): 297 to 541 s each on 16 vCPUs (AMD EPYC, Intel Xeon)."]}